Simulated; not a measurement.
{"formula": "C19H14N4OS", "space_group": "P-1", "property": "Bader charges", "method": {"name": "r²SCAN+rVV10, with Bader's analysis of the density", "program": "our DFT code", "known_error": "In our tests on over 100 crystals, our DFT code's and VASP's mean charges of an element differed by 0.01 e in the median, and by about 0.3 e at most, in perchlorates, where our DFT code's match a calculation with all the electrons."}, "notes": ["Sites are numbered by element in the order of the structure's list, and are given only where an element's atoms differ by 0.05 e or more.", "A Bader charge is not an oxidation state: in a salt it's usually smaller, and in an alloy it also counts how the atoms share the space.", "Our own script averages the atoms' charges, and gives any maximum of the density on a bond between two like atoms of a non-metal or metalloid to those atoms.", "The remaining notes are on the crystal's structure and ground state.", "In a crystal of molecules, the gap in r²SCAN+rVV10 was typically 35 to 45% narrower than by G₀W₀ in our tests."], "structure": {"cell": {"a": 9.097, "b": 9.235, "c": 10.338, "alpha": 114.98, "beta": 97.91, "gamma": 95.59}, "sites": [["C", "2i", 0.0017, 0.2679, 0.0319], ["C", "2i", 0.0188, 0.8496, 0.1129], ["C", "2i", 0.05, 0.1181, 0.4037], ["C", "2i", 0.0821, 0.2169, 0.5522], ["C", "2i", 0.119, 0.4161, 0.077], ["C", "2i", 0.1273, 0.9882, 0.168], ["C", "2i", 0.1623, 0.1062, 0.3212], ["C", "2i", 0.1607, 0.5107, 0.3529], ["C", "2i", 0.1762, 0.5362, 0.2307], ["C", "2i", 0.1807, 0.8785, 0.9247], ["C", "2i", 0.2257, 0.3061, 0.621], ["C", "2i", 0.2231, 0.6323, 0.4918], ["C", "2i", 0.2566, 0.6846, 0.2516], ["C", "2i", 0.3005, 0.7794, 0.5106], ["C", "2i", 0.3065, 0.1989, 0.3907], ["C", "2i", 0.3177, 0.8054, 0.3899], ["C", "2i", 0.3372, 0.2975, 0.5396], ["C", "2i", 0.3434, 0.0727, 0.9533], ["C", "2i", 0.4659, 0.637, 0.9209], ["H", "2i", 0.006, 0.7745, 0.3857], ["H", "2i", 0.0474, 0.1735, 0.8167], ["H", "2i", 0.0635, 0.9472, 0.6488], ["H", "2i", 0.0995, 0.3976, 0.3397], ["H", "2i", 0.2087, 0.6138, 0.5865], ["H", "2i", 0.2486, 0.3821, 0.7372], ["H", "2i", 0.2684, 0.7026, 0.1564], ["H", "2i", 0.3453, 0.8734, 0.6199], ["H", "2i", 0.3785, 0.9197, 0.404], ["H", "2i", 0.3937, 0.1928, 0.3283], ["H", "2i", 0.3798, 0.5623, 0.9406], ["H", "2i", 0.4167, 0.6718, 0.8382], ["H", "2i", 0.4491, 0.3681, 0.5919], ["H", "2i", 0.4413, 0.4273, 0.1118], ["O", "2i", 0.1668, 0.4357, 0.979], ["N", "2i", 0.0802, 0.7436, 0.8745], ["N", "2i", 0.2044, 1.0012, 0.0682], ["N", "2i", 0.2711, 0.9246, 0.8532], ["N", "2i", 0.3085, 0.1262, 0.0858], ["S", "2i", 0.4706, 0.1856, 0.9073]], "relaxed_in": "r²SCAN+rVV10", "starting_structure": "a measured one from the Crystallography Open Database"}, "values": {"mean_charges_e": {"C": 0.21, "H": 0.08, "O": -1.18, "N": -1.02, "S": 0.19}, "charges_of_unlike_sites_e": {"C1": 0.59, "C2": 0.01, "C3": -0.03, "C4": -0.02, "C5": 1.0, "C6": 0.43, "C7": 0.0, "C8": -0.03, "C9": -0.04, "C10": 1.56, "C11": -0.04, "C12": -0.03, "C13": -0.05, "C14": -0.05, "C15": -0.03, "C16": -0.03, "C17": -0.03, "C18": 0.89, "C19": -0.15, "H1": 0.06, "H2": 0.12, "H3": 0.07, "H4": 0.1, "H5": 0.07, "H6": 0.08, "H7": 0.06, "H8": 0.08, "H9": 0.06, "H10": 0.09, "H11": 0.1, "H12": 0.08, "H13": 0.06, "H14": 0.07, "N1": -1.27, "N2": -0.91, "N3": -1.23, "N4": -0.67}, "mean_basin_volumes_Å3": {"C": 10.0, "H": 6.3, "O": 16.9, "N": 14.1, "S": 27.1}}, "ground_state": {"method": "r²SCAN+rVV10", "program": "our DFT code", "energy_above_hull_meV_per_atom": 245, "magnetic_order": "none"}, "run_times": {"this_property": ["Our DFT code, r²SCAN+rVV10 single point with Bader charges (78 atoms, 60 k-points): 86 s on 16 vCPUs (Intel Xeon)."]}}